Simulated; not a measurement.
{"formula": "Zr3CS3", "space_group": "P2_1/m", "property": "plasma frequency and Fermi velocity", "method": {"name": "r²SCAN", "program": "The DFT code and BoltzTraP2 26.3.1", "known_error": "In our tests on 28 metals, its plasma frequencies missed the measured ones by 13% in the median and were mostly too high, most of all in the magnets Fe and FeSn, at 1.7 and 2.6 times the measured."}, "notes": ["BoltzTraP2 interpolated the bands from 12455 irreducible k-points. The sums over the Fermi surface are at 300 K, without spin–orbit coupling. The plasma frequency is Drude's, unscreened. All electrons are taken to have one mean free path λ, which isn't calculated. Correlations that make electrons heavier are left out."], "structure": {"cell": {"a": 7.243, "b": 3.526, "c": 10.055, "beta": 91.32}, "sites": [["Zr", "2e", 0.1, 0.25, 0.3876], ["Zr", "2e", 0.1249, 0.25, 0.8548], ["Zr", "2e", 0.6651, 0.25, 0.3749], ["C", "2e", 0.1241, 0.25, 0.6262], ["S", "2e", 0.1312, 0.25, 0.1267], ["S", "2e", 0.6223, 0.25, 0.6294], ["S", "2e", 0.626, 0.25, 0.1256]], "relaxed_in": "r²SCAN", "starting_structure": "a calculated one from the Alexandria database"}, "values": {"plasma_frequency_eV": 2.31, "rms_fermi_velocity_1e5_m_per_s": 4.16, "resistivity_times_mean_free_path_1e-16_ohm_m2": 42.1, "lowest_plasma_frequency_eV": 1.08, "highest_plasma_frequency_eV": 3.61, "resistivity_times_mean_free_path_along_best_axis_1e-16_ohm_m2": 18.1, "resistivity_times_mean_free_path_along_worst_axis_1e-16_ohm_m2": 171}, "ground_state": {"method": "r²SCAN", "program": "dft", "energy_above_hull_meV_per_atom": 13, "magnetic_order": "none"}, "notes_on_the_results": {"notes": ["The plasma frequency is 3.61 eV along b, 1.33 at 8° from the normal to the ab plane and 1.08 at 8° from a, with a root mean square of 2.31. On their own k-mesh, these sums have 0.22 states per eV and atom at the Fermi level.", "The resistivity times λ is 18.1 × 10⁻¹⁶ Ω m² along b, 97.6 at 5° from the normal to the ab plane and 171 at 5° from a, with a harmonic mean of 42.1."]}, "run_times": {"this_property": ["r²SCAN single point with band energies, 23 runs (14 atoms, 168 k-points): from 14 s (bands at 84 k-points) to 57 s (bands at 1,384 k-points) on 16 vCPUs, summing to 13 min.", "BoltzTraP2, band interpolation and Boltzmann transport, 4 runs (14 atoms, 5 bands): from 3 s (224 irreducible k-points) to 13 s (1,593 irreducible k-points) on 4 vCPUs (AMD EPYC), summing to 24 s.", "BoltzTraP2, band interpolation and Boltzmann transport, 2 runs (14 atoms, 5 bands): 95 s (4,465 irreducible k-points) and 7.3 min (12,455 irreducible k-points) on 32 vCPUs (AMD EPYC).", "Together these used 8.3 vCPU-hours."]}}